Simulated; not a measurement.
{"material": "AgMg(110) on BeO(10−10) (wurtzite structure)", "family": "metal films on oxides and halides", "design": {"metal": "AgMg(110)", "substrate": "BeO(10-10)"}, "interface": "AgMg(110) on BeO(10−10) (wurtzite structure)", "metal_structure": "caesium chloride", "model": "A clean film on a clean face, at 0 K. It is strained to a common cell with at least six of its atoms to a layer, and never to a smaller one or a multiple of that, even where the two lattices match, so it usually meets the face at many different sites. The work of adhesion is the work to part them, or twice the metal's surface energy if that is less. The contact angle follows from it by the Young–Dupré equation.", "method": "r²SCAN+rVV10 with PAW at 450 eV, in the DFT code. The learned potential PET-MAD searched for the face's reconstruction and the film's placing, and DFT relaxed the lowest that it found, with the ceramic's lower half held and the film's outer layers rigid. There is no dipole correction. Each material's crystal and surface energy, and an insulator's band edges, were calculated once beforehand, and aren't among this design's timed runs.", "check_against_measurements": {"summary": "The work of adhesion was compared with published wetting, mostly read at second hand (Harding 1970, Ogino 1973, Li 1992, Gladkikh 2015, and others). Nearly all is of liquid drops, whose works were divided by 0.78, the median ratio of the liquids' measured tensions to the calculated surface energies. On 46 pairs, changes were 0.73 J/m² off, against 0.84 for predicting none, but changes of substrate alone were no better than predicting none, and Fe, Co and Ni on silica came out about 1 J/m² too low. So the least change is supported only for a change of metal. A single contact angle, fitted to all pairs, does better, at 0.60. Pairs that reacted in the laboratory were left out, though some are allowed here, such as Ti on MgO. The angle was not scored, and the height and the barrier are unchecked. Three pairs that were found later, on Y₂O₃ and BaTiO₃, were missed by 0.4 to 0.6 J/m², and leave those figures nearly as they are. Only 16 of the listed crystals were compared, so the rest are unchecked, as are films of Sb, Bi and compounds.", "properties": {"work of adhesion": {"bar": "missed, with an error in a change of 0.73 J/m² where at most 0.45 was allowed, and 73% of signs right where 80% were needed", "least_change_taken_as_resolved": "0.8 J/m²"}}, "failed": {"a work of adhesion's change between two substrates": "an error in a change of 0.68 J/m², against a bar of 0.45 and 0.60 for predicting no change"}}, "warnings": ["The film is perfectly ordered, and none of its elements is let gather at a face. Its contact angle is only formal."], "work_of_adhesion_J_per_m2": 0.96, "work_to_part_J_per_m2": 0.96, "work_to_part_before_sides_relax_J_per_m2": 1.42, "work_to_part_by_PET_MAD_J_per_m2": 0.91, "given_back_as_sides_relax_J_per_m2": {"film": 0.03, "ceramic": 0.42}, "contact_angle_degrees": 97, "metal_surface_energy_J_per_m2": 1.09, "ceramic_surface_energy_mean_of_both_faces_J_per_m2": 1.71, "first_layer_above_highest_ceramic_atom_angstrom": 2.27, "first_layer_to_nearest_ceramic_atom": {"Ag–Be": {"least_angstrom": 2.7, "mean_angstrom": 2.8, "film_atoms": 4, "film_atoms_near_the_least": 4, "near_means_within_angstrom": 0.35}, "Ag–O": {"least_angstrom": 3.29, "mean_angstrom": 3.3, "film_atoms": 4, "film_atoms_near_the_least": 4, "near_means_within_angstrom": 0.35}, "Mg–Be": {"least_angstrom": 2.63, "mean_angstrom": 2.8, "film_atoms": 4, "film_atoms_near_the_least": 4, "near_means_within_angstrom": 0.35}, "Mg–O": {"least_angstrom": 2.11, "mean_angstrom": 2.17, "film_atoms": 4, "film_atoms_near_the_least": 4, "near_means_within_angstrom": 0.35}}, "in_the_top_angstrom_of_a_cell_of_the_bare_face": "2 O and 2 Be", "area_angstrom2": 58.6, "film_principal_strains": [0.0215, -0.0617], "angle_as_laid_between_film_shortest_in_plane_bond_and_face_shortest_repeat_degrees": 52.4, "k_mesh": [6, 2, 1], "electron_barrier_with_HSE06_edges_eV": 4.49, "ceramic_HSE06_gap_on_its_mesh_eV": 9.63, "barrier_range_over_the_middle_atoms_eV": 0.55, "barrier_definition": "The bulk's HSE06 conduction edge, lined up on the electrostatic potential at the slab's middle atoms, less the slab's r²SCAN+rVV10 Fermi level. The range is the span of those atoms' line-ups. That span is between single sites of a thin, relaxed slab, and isn't the mean's error. In 173 test designs the innermost atoms alone moved the mean by at most about 0.25 eV.", "bulk_HSE06_and_r2SCAN_edges_seconds_on_16_CPUs": 11, "crystals": ["AgMg is indexed in Pm-3m, with a = 3.288 Å, as DFT relaxed it. It started from the Crystallography Open Database's entry 1509456, which PET-MAD relaxed first."], "structure_relaxed_by_PET_MAD": {"cell_angstrom": [[0.0, 4.362, 0.0], [-13.433, 0.0, 0.0], [0.0, 0.0, 28.053]], "elements": ["Be", "Be", "Be", "Be", "Be", "O", "O", "O", "O", "O", "Be", "Be", "Be", "Be", "Be", "O", "O", "O", "O", "O", "Be", "Be", "Be", "Be", "Be", "O", "O", "O", "O", "O", "Be", "Be", "Be", "Be", "Be", "O", "O", "O", "O", "O", "Be", "Be", "Be", "Be", "Be", "O", "O", "O", "O", "O", "Be", "Be", "Be", "Be", "Be", "O", "O", "O", "O", "O", "Be", "Be", "Be", "Be", "Be", "O", "O", "O", "O", "O", "Be", "Be", "Be", "Be", "Be", "O", "O", "O", "O", "O", "Mg", "Mg", "Mg", "Mg", "Ag", "Ag", "Ag", "Ag", "Mg", "Mg", "Mg", "Mg", "Ag", "Ag", "Ag", "Ag", "Mg", "Mg", "Mg", "Mg", "Ag", "Ag", "Ag", "Ag", "Mg", "Mg", "Mg", "Mg", "Ag", "Ag", "Ag", "Ag"], "positions_angstrom": [[-8.06, 3.52, 5.75], [-5.374, 3.52, 5.75], [-2.687, 3.52, 5.75], [-0.0, 3.52, 5.75], [-10.747, 3.52, 5.75], [-8.061, 2.053, 5.5], [-5.374, 2.053, 5.5], [-2.688, 2.053, 5.5], [-0.001, 2.053, 5.5], [-10.748, 2.053, 5.5], [-9.404, 1.495, 6.079], [-6.717, 1.495, 6.079], [-4.031, 1.495, 6.079], [-1.344, 1.495, 6.079], [-12.091, 1.495, 6.079], [-9.404, 4.211, 6.15], [-6.718, 4.211, 6.15], [-4.031, 4.211, 6.15], [-1.344, 4.211, 6.15], [-12.091, 4.211, 6.15], [-9.404, 0.046, 7.84], [-6.717, 0.046, 7.84], [-4.03, 0.046, 7.84], [-1.344, 0.046, 7.84], [-12.09, 0.046, 7.84], [-9.404, 1.653, 7.819], [-6.717, 1.653, 7.819], [-4.03, 1.653, 7.819], [-1.344, 1.653, 7.819], [-12.09, 1.653, 7.819], [-8.06, 2.186, 8.544], [-5.373, 2.186, 8.544], [-2.687, 2.186, 8.544], [-0.0, 2.186, 8.544], [-10.747, 2.186, 8.544], [-8.06, 3.834, 8.544], [-5.373, 3.834, 8.544], [-2.687, 3.834, 8.544], [-0.0, 3.834, 8.544], [-10.747, 3.834, 8.544], [-8.06, 0.011, 10.123], [-5.373, 0.011, 10.132], [-2.687, 0.011, 10.122], [-0.005, 0.011, 10.098], [-10.742, 0.011, 10.099], [-8.056, 1.646, 10.152], [-5.373, 1.648, 10.158], [-2.689, 1.645, 10.151], [-0.004, 1.64, 10.139], [-10.742, 1.64, 10.14], [-9.405, 2.201, 10.833], [-6.718, 2.209, 10.841], [-4.027, 2.208, 10.842], [-1.341, 2.199, 10.833], [-12.09, 2.187, 10.817], [-9.408, 3.831, 10.862], [-6.72, 3.836, 10.897], [-4.026, 3.836, 10.895], [-1.337, 3.83, 10.859], [-12.09, 3.824, 10.814], [-9.448, 3.689, 12.505], [-6.739, 3.682, 12.559], [-4.002, 3.682, 12.555], [-1.298, 3.69, 12.497], [-12.092, 3.697, 12.411], [-9.406, 2.044, 12.53], [-6.72, 2.033, 12.551], [-4.025, 2.033, 12.55], [-1.34, 2.044, 12.527], [-12.09, 2.056, 12.503], [-8.073, 1.432, 13.127], [-5.372, 1.423, 13.116], [-2.673, 1.435, 13.137], [0.006, 1.449, 13.144], [-10.754, 1.447, 13.142], [-8.115, 4.239, 13.242], [-5.37, 4.233, 13.256], [-2.627, 4.24, 13.237], [0.051, 4.247, 13.181], [-10.8, 4.247, 13.18], [-8.666, 4.003, 15.256], [-12.07, 3.984, 14.97], [-15.458, 3.999, 15.234], [-18.777, 4.008, 15.325], [-10.41, 1.838, 15.794], [-13.719, 1.838, 15.796], [-17.078, 1.839, 15.818], [-20.469, 1.84, 15.818], [-8.717, 1.837, 17.974], [-12.062, 1.838, 17.984], [-15.404, 1.837, 17.978], [-18.776, 1.838, 17.981], [-10.407, 4.02, 17.741], [-13.721, 4.02, 17.738], [-17.091, 4.02, 17.795], [-20.465, 4.021, 17.799], [-8.703, 4.019, 20.228], [-12.061, 4.019, 20.228], [-15.419, 4.019, 20.228], [-18.778, 4.019, 20.228], [-10.382, 1.838, 20.228], [-13.74, 1.838, 20.228], [-17.098, 1.838, 20.228], [-20.457, 1.838, 20.228], [-8.703, 1.838, 22.553], [-12.061, 1.838, 22.553], [-15.419, 1.838, 22.553], [-18.778, 1.838, 22.553], [-10.382, 4.019, 22.553], [-13.74, 4.019, 22.553], [-17.098, 4.019, 22.553], [-20.457, 4.019, 22.553]]}, "structure_relaxed_by_DFT": {"cell_angstrom": [[0.0, 4.362, 0.0], [-13.433, 0.0, 0.0], [0.0, 0.0, 28.053]], "elements": ["Be", "Be", "Be", "Be", "Be", "O", "O", "O", "O", "O", "Be", "Be", "Be", "Be", "Be", "O", "O", "O", "O", "O", "Be", "Be", "Be", "Be", "Be", "O", "O", "O", "O", "O", "Be", "Be", "Be", "Be", "Be", "O", "O", "O", "O", "O", "Be", "Be", "Be", "Be", "Be", "O", "O", "O", "O", "O", "Be", "Be", "Be", "Be", "Be", "O", "O", "O", "O", "O", "Be", "Be", "Be", "Be", "Be", "O", "O", "O", "O", "O", "Be", "Be", "Be", "Be", "Be", "O", "O", "O", "O", "O", "Mg", "Mg", "Mg", "Mg", "Ag", "Ag", "Ag", "Ag", "Mg", "Mg", "Mg", "Mg", "Ag", "Ag", "Ag", "Ag", "Mg", "Mg", "Mg", "Mg", "Ag", "Ag", "Ag", "Ag", "Mg", "Mg", "Mg", "Mg", "Ag", "Ag", "Ag", "Ag"], "positions_angstrom": [[-8.06, 3.52, 5.75], [-5.374, 3.52, 5.75], [-2.687, 3.52, 5.75], [-0.0, 3.52, 5.75], [-10.747, 3.52, 5.75], [-8.061, 2.053, 5.5], [-5.374, 2.053, 5.5], [-2.688, 2.053, 5.5], [-0.001, 2.053, 5.5], [-10.748, 2.053, 5.5], [-9.404, 1.495, 6.079], [-6.717, 1.495, 6.079], [-4.031, 1.495, 6.079], [-1.344, 1.495, 6.079], [-12.091, 1.495, 6.079], [-9.404, 4.211, 6.15], [-6.718, 4.211, 6.15], [-4.031, 4.211, 6.15], [-1.344, 4.211, 6.15], [-12.091, 4.211, 6.15], [-9.404, 0.046, 7.84], [-6.717, 0.046, 7.84], [-4.03, 0.046, 7.84], [-1.344, 0.046, 7.84], [-12.09, 0.046, 7.84], [-9.404, 1.653, 7.819], [-6.717, 1.653, 7.819], [-4.03, 1.653, 7.819], [-1.344, 1.653, 7.819], [-12.09, 1.653, 7.819], [-8.06, 2.186, 8.544], [-5.373, 2.186, 8.544], [-2.687, 2.186, 8.544], [-0.0, 2.186, 8.544], [-10.747, 2.186, 8.544], [-8.06, 3.834, 8.544], [-5.373, 3.834, 8.544], [-2.687, 3.834, 8.544], [-0.0, 3.834, 8.544], [-10.747, 3.834, 8.544], [-8.059, 0.011, 10.14], [-5.374, 0.012, 10.15], [-2.689, 0.011, 10.139], [-0.006, 0.01, 10.116], [-10.742, 0.01, 10.116], [-8.057, 1.65, 10.135], [-5.374, 1.653, 10.141], [-2.692, 1.65, 10.134], [-0.006, 1.644, 10.122], [-10.742, 1.645, 10.122], [-9.403, 2.193, 10.846], [-6.718, 2.201, 10.857], [-4.03, 2.2, 10.858], [-1.346, 2.192, 10.845], [-12.091, 2.181, 10.822], [-9.407, 3.833, 10.853], [-6.72, 3.84, 10.884], [-4.028, 3.839, 10.882], [-1.341, 3.833, 10.85], [-12.091, 3.826, 10.806], [-9.444, 3.685, 12.52], [-6.738, 3.68, 12.574], [-4.008, 3.68, 12.572], [-1.306, 3.686, 12.514], [-12.093, 3.691, 12.429], [-9.41, 2.034, 12.505], [-6.722, 2.026, 12.524], [-4.028, 2.027, 12.524], [-1.34, 2.034, 12.504], [-12.091, 2.042, 12.47], [-8.072, 1.429, 13.135], [-5.374, 1.426, 13.14], [-2.678, 1.432, 13.142], [0.009, 1.437, 13.125], [-10.76, 1.438, 13.126], [-8.111, 4.231, 13.228], [-5.373, 4.229, 13.24], [-2.636, 4.231, 13.225], [0.045, 4.239, 13.159], [-10.798, 4.239, 13.162], [-8.646, 4.005, 15.293], [-12.068, 4.013, 15.042], [-15.49, 4.005, 15.281], [-18.785, 3.999, 15.335], [-10.425, 1.846, 15.774], [-13.714, 1.846, 15.773], [-17.128, 1.836, 15.807], [-20.436, 1.836, 15.809], [-8.723, 1.837, 17.973], [-12.067, 1.839, 17.994], [-15.409, 1.837, 17.974], [-18.781, 1.836, 18.009], [-10.408, 4.021, 17.723], [-13.724, 4.021, 17.719], [-17.1, 4.019, 17.804], [-20.464, 4.019, 17.806], [-8.706, 4.017, 20.236], [-12.064, 4.017, 20.236], [-15.423, 4.017, 20.236], [-18.781, 4.017, 20.236], [-10.385, 1.836, 20.236], [-13.744, 1.836, 20.236], [-17.102, 1.836, 20.236], [-20.46, 1.836, 20.236], [-8.706, 1.836, 22.561], [-12.064, 1.836, 22.561], [-15.423, 1.836, 22.561], [-18.781, 1.836, 22.561], [-10.385, 4.017, 22.561], [-13.744, 4.017, 22.561], [-17.102, 4.017, 22.561], [-20.46, 4.017, 22.561]]}, "run_times": ["search of a film's placings with PET-MAD (112 atoms): 108 s on 16 vCPUs (AMD EPYC).", "r²SCAN+rVV10 relaxation of a slab, 5 runs (32 to 112 atoms): 20 to 165 s each on 16 vCPUs (AMD EPYC).", "r²SCAN+rVV10 levels of a slab (112 atoms): 74 s on 16 vCPUs (AMD EPYC)."]}